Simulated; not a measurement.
{"formula": "ScPt", "space_group": "Pm-3m", "property": "shifts of the vibrations at Γ with pressure", "method": {"name": "harmonic modes at Γ, from force constants by perturbation theory in r²SCAN, in cells with 2% less and more volume, with the shape and atoms relaxed", "program": "The DFT code, with our own scripts for the modes and their slopes", "known_error": "In our only test on a metal, Sb, the slope was nearly twice the measured one, while in 14 insulators without moments, half of 62 measured slopes, all under 10 cm⁻¹ per GPa, were met within 0.4."}, "notes": ["A Grüneisen parameter is −d ln ν/d ln V, and a slope is that times the frequency over the bulk modulus, both at zero pressure and 0 K.", "In our tests, two codes' Grüneisen parameters differed by up to 0.15 for lines above 170 cm⁻¹, and mostly by up to 0.4 for those from 90 to 150, and none under 90 was compared. For a line near 90 cm⁻¹ that pressure softens fast, they were −5.9 and −4.4.", "In our tests on 20 non-magnetic metals in r²SCAN, 1.5 times the k-points along each axis changed the highest line's Grüneisen parameter by 3% or less in 18, and by 10 and 14% in the other two.", "The k-points can move a metal's low modes far: in our tests a denser mesh raised one by half in one metal, and made a large imaginary one real in another.", "The values leave out spin–orbit coupling.", "The remaining notes are on the crystal's structure and ground state.", "A real form can lie above another if it is made at high pressure or temperature. DFT can also misrank two forms, as r²SCAN puts rutile above anatase, and hcp Co above bcc."], "caution": "Some of these results are doubtful; see the notes after them.", "values": {"highest_mode_slope_cm-1_per_GPa": 3.3, "highest_mode_gruneisen_parameter": 3.1, "least_gruneisen_parameter_of_modes_from_50_cm-1": 3.1, "modes": [{"frequency_cm-1": 159, "symmetry": "T1u", "allowed_in": "infrared", "gruneisen_parameter": 3.1, "slope_cm-1_per_GPa": 3.3, "kinetic_energy_and_motion": "Sc 81%, Pt 19%"}], "bulk_modulus_GPa": 151}, "structure": {"cell": {"a": 3.285}, "sites": [["Sc", "1a", 0, 0, 0], ["Pt", "1b", 0.5, 0.5, 0.5]], "relaxed_in": "r²SCAN", "starting_structure": "a measured one from the Crystallography Open Database"}, "ground_state": {"method": "r²SCAN", "program": "dft", "energy_above_hull_meV_per_atom": 15, "magnetic_order": "none"}, "notes_on_the_results": {"notes": ["If it's really a metal, free electrons largely hide the infrared lines.", "A separate calculation of its harmonic spectrum, by frozen waves, found no imaginary mode at its own wavevectors.", "The remaining notes are on the crystal's structure and ground state.", "The crystal lies 15 meV per atom above another structure of this formula, one from OQMD in space group Cmcm."]}, "run_times": {"this_property": ["r²SCAN relaxation in a fixed cell, 3 runs (2 atoms, 5,488 k-points, 1 step): 7 to 9 s each on 4 vCPUs (AMD EPYC), summing to 24 s.", "r²SCAN DFPT Γ-point phonons with their ground state, 3 runs (2 atoms, 5,488 k-points): 25 to 32 s each on 16 vCPUs (AMD EPYC), summing to 88 s.", "Together these used 25 vCPU-minutes."]}}